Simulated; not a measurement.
{"guest": "I", "face": "Co(0001)", "about": "I in place of Co, from the face inwards. That bears on whether it gathers at the face of a growing film of Co, or is buried in it.", "method": "Plane-wave PAW DFT in VASP 6.6.1, with its usual datasets at 450 eV. rev-vdW-DF2 made the structures, from the proposals of the learned potential PET-MAD. RPBE, BEEF-vdW and r²SCAN+rVV10 are single points on those, with all lengths scaled to each one's own lattice. The face is an ideal one, in a small cell with no other defect, and energies are electronic unless they say otherwise. The slab is Co54, 10.0 Å thick with its lowest 18 atoms held, in a cell of 0.48 nm² by 23.5 Å. Its k-mesh is 3×3 for structures and 5×5 for energies, which are extrapolated from a Gaussian smearing of 0.2 eV, and have a dipole correction. The slab is a ferromagnet in every run, and rev-vdW-DF2's nonlocal term has its form for spin. Against rev-vdW-DF2's, lengths are +1.7% in RPBE, +1.2% in BEEF-vdW, -0.2% in r²SCAN+rVV10. The guest is counted from HI less ½ H2, in the gas, and the atom that it replaces from ferromagnetic solid Co.", "search": "One Co atom was replaced in each of 3 of its planes. At each site, PET-MAD relaxed 32 starts up to 1.5 Å off the site, and DFT the lowest one or two that stayed within 2.4 Å of it and left the other atoms on theirs. Any structure in which whole planes of the film had slid was set aside, even if lower, since these values are for the unfaulted film. The guest may be lower between the atoms, on top of the face, or where a neighbour has filled the site, none of which is sought here, and nor is any barrier.", "known_errors": ["Our check against measurements, mostly quoted ones, had only lone atoms in pure metals, with no halogen and only two on a lattice site. It added the interstitials' zero-point energies. For the deepest H's energy against the enthalpy of solution in the bulk, in 14 cases (H), rev-vdW-DF2 was off by a mean 0.11 eV (24% of their mean size), and by 21% in the changes between them, which met our mark. The first figure is 42% in RPBE, 52% in BEEF-vdW and 23% in r²SCAN+rVV10. For the face's state against the deepest, beside the enthalpy of segregation, in 15 cases (C, S, Si and H), rev-vdW-DF2 was off by a mean 0.29 eV (23% of their mean size), and by 56% in the changes between them, which missed our mark. The first figure is 25% in RPBE, 25% in BEEF-vdW and 30% in r²SCAN+rVV10. Those on a lattice site were off by 0.70 eV (50%) and 0.75 eV (79%), against measurements that we had marked beforehand as weak.", "In random samples, the differences between a case's states and tops moved by a mean 0.01 eV (1% of their mean size) and at most 0.10 eV, in 174 cases, with two more k-points each way in rev-vdW-DF2. Lone atoms' formation energies then moved by a mean 0.01 eV (1% of their mean size) and at most 0.14 eV, in 171 cases. The Bader charges' grid wasn't tested.", "Our DFT code, a second code with its own datasets, differed on the energies between states and tops by a mean 0.02 eV (1% of their mean size) and at most 0.14 eV, in 122 cases, and in r²SCAN+rVV10 by a mean 0.02 eV (1% of their mean size) and at most 0.15 eV, in 122 cases. It didn't repeat the formation energies.", "On lattice sites, a larger slab moved those differences in rev-vdW-DF2 by a mean 0.11 eV (13% of their mean size) and at most 0.53 eV, in 18 cases, and the formation energies by a mean 0.09 eV (5% of their mean size) and at most 0.59 eV, in 20 cases.", "Between the atoms, a larger slab moved those differences in rev-vdW-DF2 by a mean 0.08 eV (4% of their mean size) and at most 0.37 eV, in 9 cases, and the formation energies by a mean 0.05 eV (4% of their mean size) and at most 0.20 eV, in 9 cases.", "With three times the starts, on the same potential, 1 of 119 states and 1 of 15 tops were new or over 0.05 eV lower."], "sites": [{"site_under_the_outermost_atoms_Å": 0.0, "the_guest_lies": "beside or over the vacancy, rather than in it", "formation_energy_eV": {"rev-vdW-DF2": -1.3, "RPBE": -0.64, "BEEF-vdW": -1.03, "r²SCAN+rVV10": -1.35, "range": "0.71 eV, 66% of their mean size", "signs": "agree"}, "energy_over_that_at_4.0_Å_eV": {"rev-vdW-DF2": -4.11, "RPBE": -4.02, "BEEF-vdW": -4.02, "r²SCAN+rVV10": -4.63, "range": "0.61 eV, 15% of their mean size", "signs": "agree"}, "in_rev-vdW-DF2": {"move_off_the_site_Å": 1.44, "height_over_the_clean_face's_outermost_atoms_Å": 1.44, "nearest_neighbours_Å": {"Co": [2.86, 2.87, 2.87, 2.87, 2.87, 2.87]}, "bader_charge_e": -0.26, "largest_move_of_a_film_atom_Å": 0.03, "change_of_the_cell's_moment_μB": -1.2, "it_and_its_neighbours_Å": "I 0.00 0.00 1.44; Co -1.24 2.15 0.01; Co -2.48 0.00 0.01; Co -1.24 -2.16 0.01; Co 1.25 2.15 0.01; Co 2.49 0.00 0.01; Co 1.24 -2.16 0.01"}}, {"site_under_the_outermost_atoms_Å": 1.9, "the_guest_lies": "in the site", "formation_energy_eV": {"rev-vdW-DF2": 3.09, "RPBE": 3.67, "BEEF-vdW": 3.28, "r²SCAN+rVV10": 3.54, "range": "0.58 eV, 17% of their mean size", "signs": "agree"}, "energy_over_that_at_4.0_Å_eV": {"rev-vdW-DF2": 0.28, "RPBE": 0.29, "BEEF-vdW": 0.29, "r²SCAN+rVV10": 0.27, "range": "0.02 eV, 7% of their mean size", "signs": "agree"}, "in_rev-vdW-DF2": {"move_off_the_site_Å": 0.04, "height_over_the_clean_face's_outermost_atoms_Å": -1.9, "nearest_neighbours_Å": {"Co": [2.55, 2.55, 2.55, 2.55, 2.55, 2.55, 2.59, 2.59, 2.59, 2.61, 2.61, 2.61]}, "bader_charge_e": -0.07, "largest_move_of_a_film_atom_Å": 0.24, "change_of_the_cell's_moment_μB": -2.6, "it_and_its_neighbours_Å": "I 0.00 0.00 -1.90; Co 1.27 2.21 -1.87; Co -1.27 2.21 -1.87; Co 2.55 0.00 -1.87; Co -2.55 0.00 -1.87; Co 1.28 -2.21 -1.87; Co -1.28 -2.21 -1.87; Co 0.00 1.47 -4.03; Co 1.27 -0.74 -4.03; Co -1.27 -0.74 -4.03; Co 0.00 1.50 0.23; Co 1.30 -0.75 0.23; Co -1.30 -0.75 0.23"}}, {"site_under_the_outermost_atoms_Å": 4.0, "the_guest_lies": "in the site", "formation_energy_eV": {"rev-vdW-DF2": 2.81, "RPBE": 3.38, "BEEF-vdW": 3.0, "r²SCAN+rVV10": 3.28, "range": "0.57 eV, 18% of their mean size", "signs": "agree"}, "in_rev-vdW-DF2": {"move_off_the_site_Å": 0.05, "height_over_the_clean_face's_outermost_atoms_Å": -3.92, "nearest_neighbours_Å": {"Co": [2.55, 2.55, 2.55, 2.55, 2.55, 2.55, 2.57, 2.57, 2.57, 2.62, 2.62, 2.62]}, "bader_charge_e": -0.1, "largest_move_of_a_film_atom_Å": 0.2, "change_of_the_cell's_moment_μB": -2.4, "it_and_its_neighbours_Å": "I 0.00 0.00 -3.92; Co 1.28 -2.21 -3.90; Co 2.55 0.00 -3.90; Co 1.27 2.21 -3.90; Co -1.28 -2.21 -3.90; Co -1.28 2.21 -3.90; Co -2.55 0.00 -3.90; Co 0.00 -1.48 -6.02; Co 1.28 0.74 -6.02; Co -1.28 0.74 -6.02; Co 1.27 0.73 -1.74; Co 0.00 -1.47 -1.74; Co -1.27 0.73 -1.74"}}], "run_times": ["rev-vdW-DF2 single points on a crystal at several volumes in VASP (2 atoms): 432 s on 16 vCPUs (AMD EPYC).", "RPBE single points on a crystal at several volumes in VASP (2 atoms): 76 s on 16 vCPUs (AMD EPYC).", "BEEF-vdW single points on a crystal at several volumes in VASP (2 atoms): 399 s on 16 vCPUs (AMD EPYC).", "r²SCAN+rVV10 single points on a crystal at several volumes in VASP (2 atoms): 214 s on 16 vCPUs (AMD EPYC).", "a search with the learned potential PET-MAD, 4 runs (54 atoms): 45 to 71 s each on 16 vCPUs (AMD EPYC).", "rev-vdW-DF2 relaxation of a slab in VASP, with the learned potential PET-MAD choosing the steps, 6 runs (54 atoms): 1,809 to 4,406 s each on 16 vCPUs (AMD EPYC, Intel Xeon).", "rev-vdW-DF2 single point on a slab in VASP, with Bader's charges by critic2, 4 runs (54 atoms): 1,767 to 3,177 s each on 16 vCPUs (AMD EPYC).", "RPBE, BEEF-vdW and r²SCAN+rVV10 single points on a slab in VASP, 4 runs (54 atoms): 6,185 to 8,656 s each on 16 vCPUs (AMD EPYC, Intel Xeon).", "rev-vdW-DF2 relaxation of a molecule, and its single points in four functionals, in VASP, 2 runs (2 atoms): 132 to 291 s each on 16 vCPUs (AMD EPYC, Intel Xeon)."]}